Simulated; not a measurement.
{"formula": "KNa2NpO4", "space_group": "Fmmm", "property": "electric field gradients and quadrupole couplings", "method": {"name": "r²SCAN+U (U = 1 eV on Np)", "program": "dft", "known_error": "In our tests on 74 crystals, none a known magnet or with a U, 83 quadrupole couplings lay typically 10% from the measured ones, but small ones can be far off, and in four salts with nearly degenerate d orbitals Fe's Mössbauer splittings were mostly 1.6 to 3 times too large."}, "notes": ["The gradients are for atoms at rest. Vzz is the tensor's principal value of largest size. A coupling is the size of eQVzz/h, for the isotope's tabulated quadrupole moment Q (Stone, IAEA, INDC(NDS)-0833, 2021). A site's number counts its element's sites in the structure's order.", "Spin–orbit coupling is left out, which can move the gradients at and beside Np. In our tests it moved some heavy elements' by next to nothing, and Bi's in Bi₂Se₃ by over half.", "The remaining notes are on the crystal's structure and ground state.", "The ground state's moments on neptunium are the spins alone, without the orbital moments that spin–orbit coupling brings. The real moments on neptunium, and their order, may be quite different, or they may vanish.", "With spin–orbit coupling a gap in r²SCAN+U is usually too narrow, so it needn't be nearer the real one than the gap without.", "r²SCAN+U can choose the wrong magnetic order, or give one to a crystal that really has none."], "caution": "Some of these results are doubtful; see the notes after them.", "structure": {"cell": {"a": 7.08, "b": 9.528, "c": 13.567}, "sites": [["K", "8i", 0, 0, 0.112], ["Na", "8e", 0.25, 0.25, 0], ["Na", "8f", 0.25, 0.25, 0.25], ["Np", "8i", 0, 0, 0.3677], ["O", "8d", 0.25, 0, 0.25], ["O", "8g", 0.3034, 0, 0], ["O", "16m", 0, 0.2066, 0.3717]], "relaxed_in": "r²SCAN+U (U = 1 eV on Np)", "starting_structure": "a calculated one, made by putting other elements into a structure from the Materials Project or the Crystallography Open Database and relaxing it with the learned potential PET-OMat"}, "values": {"sites": {"K": {"Vzz_1e21_V_per_m2": -3.42, "asymmetry": 0.8, "isotope": "39K", "quadrupole_coupling_size_MHz": 4.98, "highest_NQR_line_MHz": 2.75}, "Na1": {"Vzz_1e21_V_per_m2": -1.57, "asymmetry": 0.37, "isotope": "23Na", "quadrupole_coupling_size_MHz": 3.95, "highest_NQR_line_MHz": 2.02}, "Na2": {"Vzz_1e21_V_per_m2": -1.05, "asymmetry": 0.49, "Vzz_axis": "along b (towards a neighbouring O)", "isotope": "23Na", "quadrupole_coupling_size_MHz": 2.64, "highest_NQR_line_MHz": 1.37}, "Np": {"Vzz_1e21_V_per_m2": null}, "O1": {"Vzz_1e21_V_per_m2": 2.54, "asymmetry": 0.55, "isotope": "17O", "quadrupole_coupling_size_MHz": 1.57, "highest_NQR_line_MHz": 0.449}, "O2": {"Vzz_1e21_V_per_m2": -1.94, "asymmetry": 0.41, "isotope": "17O", "quadrupole_coupling_size_MHz": 1.2, "highest_NQR_line_MHz": 0.349}, "O3": {"Vzz_1e21_V_per_m2": 1.83, "asymmetry": 0.49, "isotope": "17O", "quadrupole_coupling_size_MHz": 1.13, "highest_NQR_line_MHz": 0.325}}}, "ground_state": {"method": "r²SCAN+U", "program": "dft", "energy_above_hull_meV_per_atom": 18, "magnetic_order": "antiferromagnetic"}, "notes_on_the_results": {"notes": ["In 10²¹ V/m², Vzz comes out as −16.5 (asymmetry 0.78) at Np. That isn't given as a value, since the f shell may be partly filled, and this calculation can't be relied on for which of its orbitals are filled.", "The gradients are those of the magnetic state, whose order, uneven filling of the orbitals or slight distortion can give a site a gradient or an asymmetry that the structure's symmetry forbids. Where it makes a site's atoms differ, the largest is given. Vzz runs from −1.57 to −1.52 at Na1. An NQR line leaves out the hyperfine field of that order, which would split it.", "Where the asymmetry is near 1, Vzz's sign and axis say little.", "The remaining notes are on the crystal's structure and ground state.", "An order of the f orbitals strains the crystal by up to 0.3% and shifts atoms by up to 0.01 Å, which is averaged out in the structure that is given.", "The electrons with a U may settle in several states, and this is the lowest that a search found in this cell.", "The ground state's band edges weren't searched for again with spin–orbit coupling, so its gap with that may be too wide."]}, "run_times": {"this_property": ["r²SCAN+U single point with electric field gradients (32 atoms, 96 k-points, spin-polarised): 3.0 min on 16 vCPUs (Intel Xeon)."]}}